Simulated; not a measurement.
{"formula": "Eu3In2P4", "space_group": "Pnnm", "property": "magnetic ground state among collinear orders", "method": {"name": "r²SCAN+rVV10", "program": "dft", "known_error": "On compounds whose moments are Eu's in our tests, it told rightly whether a magnet has a net moment or is an antiferromagnet in 40 of 65, gave a net moment to 25 of the 51 antiferromagnets, and gave moments to all 6 that have no magnetic order. Its competing phases and elements may have used one too. Put on one zero, their energies agreed within 0.13 meV per atom in nine of ten, but about one magnetic run in fifty ended in another state."}, "notes": ["The moments are spins alone, and a site's is that within a sphere whose radius is about 0.4 of its atom's shortest bond.", "A label such as Eu1 counts that element's sites, in the structure's order.", "The polarisation is averaged over about 0.1 eV.", "r²SCAN can make the volume of a compound of divalent Eu 5% too small."], "caution": "Some of these results are doubtful; see the notes after them.", "structure": {"cell": {"a": 6.549, "b": 15.943, "c": 4.272}, "sites": [["Eu", "2a", 0, 0, 0], ["Eu", "4g", 0.2903, 0.1974, 0], ["In", "4g", 0.1425, 0.4114, 0], ["P", "4g", 0.2301, 0.8298, 0], ["P", "4g", 0.2472, 0.5692, 0]], "relaxed_in": "r²SCAN+rVV10", "starting_structure": "a measured one from the Crystallography Open Database"}, "values": {"magnetic_order": "ferromagnetic", "kind_of_order_is_decided_in_this_method": true, "net_moment_μB_per_formula_unit": 20.97, "magnetisation_T": 1.1, "site_moments_μB": {"Eu1": 6.73, "Eu2": 6.8, "P1": -0.04, "P2": -0.05}, "spin_polarisation_at_fermi_level_percent": 71, "list_of_orders": [{"order": "parallel spins", "energy_meV_per_magnetic_atom": 0}, {"order": "spins opposed in half of the Eu1–Eu2 pairs at 3.68 Å, none of the Eu2–Eu2 pairs at 4.25 Å and half of the Eu1–Eu2 pairs at 5.61 Å", "energy_meV_per_magnetic_atom": 10.0}, {"order": "spins opposed in none of the Eu1–Eu2 pairs at 3.68 Å, all of the Eu2–Eu2 pairs at 4.25 Å and none of the Eu1–Eu2 pairs at 5.61 Å", "energy_meV_per_magnetic_atom": 11.6}, {"order": "spins opposed in all of the Eu1–Eu2 pairs at 3.68 Å, none of the Eu2–Eu2 pairs at 4.25 Å and all of the Eu1–Eu2 pairs at 5.61 Å", "energy_meV_per_magnetic_atom": 18.5}]}, "measured": ["The measured magnetic order is antiferromagnetic, down to 2 K, by magnetic susceptibility, on a single crystal (Jiang et al., Inorganic Chemistry, 2005).", "A real order can be non-collinear, or repeat over a longer distance than any of the few arrangements that are calculated."], "ground_state": {"method": "r²SCAN+rVV10", "program": "dft", "energy_above_hull_meV_per_atom": 0}, "notes_on_the_results": {"notes": ["By their coarse meshes of k-points, the list's energies can be several meV off.", "Learned potentials relaxed some other structures of this formula and put them higher, and DFT didn't calculate them, so one may still be lower.", "This is the lowest state found from ten collinear starts. The list's distances and energies, per Eu, are from rougher runs with fewer k-points, on the structure relaxed from parallel spins. With the full k-points, and relaxed only where that promised a gain, the best other state lies 10.0 meV per Eu higher. The list leaves out further states, from +17.8 up.", "It isn't a half-metal: the minority spin has a gap of 1.16 eV, but the Fermi level lies 0.07 eV above it. r²SCAN puts europium's filled 4f states too high, which often closes a gap, and then makes its magnetic order and spin polarisation unreliable. In that functional the crystal's electrons nearly fill whole bands, so the real one may well be a semiconductor.", "r²SCAN+rVV10 can choose the wrong magnetic order in a metal."]}}